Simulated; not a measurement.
{"series": "Core levels after adsorption of NbCl5 on hydroxylated SiO₂", "what_changes": "its form and face", "about": "These values are gathered from the members' own records, and the series may have further members that aren't given here. A pair of members is compared in the methods that have both. The methods disagree on it if two put it in opposite orders, each by more than any stated margin, and it's otherwise too close to tell if one is within that margin. Signs are counted likewise. A percentage is null where the mean size is within the margin. Agreement between methods doesn't show that they're right.", "quantities": [{"quantity": "Nb 3d5/2 binding energy from the clean face's vacuum level, in eV", "methods_and_checks": ["Plane-wave PAW DFT in VASP 6.6.1, as the difference of total energies with and without a core hole, corrected on a surface for the hole's periodic images. Each functional takes the same structure, which r²SCAN+rVV10 in our DFT code relaxed, mostly from a learned potential's proposal. Each element's binding energies are tied to one measured line, so the functionals' agreement on their size shows little, and it's their changes between members that test them. The runs have a frozen core, and on our test molecules r²SCAN's 2p shifts of Al, Si, P and S were on average 6 to 7% larger than all-electron PySCF's, by up to 0.6 eV, and some metals' were off by as large a share or more. A small shift whose initial- and final-state parts nearly cancel can be off by a larger one. A member with unlike atoms of an element gives the sort that its note names. Unless the quantity names an element, that atom can be of another element from one member to the next, as the one that binds comes first. Outside metals each face has its own zero, its vacuum level, so a change of binding energy between faces includes that of their potentials, and spectra wouldn't show it as it stands. Members can differ in their site and coverage, and their own records have the known errors."], "members": [{"member": "α-cristobalite SiO₂(101) with 4.9 single silanols per nm²", "note": "3d5/2 of Nb in NbCl5, bonded to 5 Cl, and to O of the surface; its sort is unchecked against measurements", "r²SCAN": 213.93, "HSE06": 213.99, "PBEsol": 213.29}, {"member": "amorphous SiO₂ with 4.1 OH per nm²", "note": "3d5/2 of Nb in NbCl5, bonded to 5 Cl, and to O of the surface; its sort is unchecked against measurements", "r²SCAN": 213.8, "HSE06": 213.85, "PBEsol": 213.15}], "agreement": {"margin": 0.1, "all methods": {"on_each_member's_sign": {"agree": 2, "disagree": 0}, "on_each_pair's_order": {"agree": 1, "disagree": 0}}, "HSE06 against r²SCAN": {"on_each_member's_sign": {"agree": 2, "disagree": 0}, "on_each_pair's_order": {"agree": 1, "disagree": 0}, "mean_difference": 0.055, "mean_absolute_difference_as_percent_of_the_mean_size": 0.0, "mean_absolute_difference_in_changes_between_members_as_percent_of_their_mean_size": 7.7}, "PBEsol against r²SCAN": {"on_each_member's_sign": {"agree": 2, "disagree": 0}, "on_each_pair's_order": {"agree": 1, "disagree": 0}, "mean_difference": -0.645, "mean_absolute_difference_as_percent_of_the_mean_size": 0.3, "mean_absolute_difference_in_changes_between_members_as_percent_of_their_mean_size": 7.7}}}, {"quantity": "shift from free NbCl5's Nb bonded to 5 Cl, in eV", "methods_and_checks": ["Plane-wave PAW DFT in VASP 6.6.1, as the difference of total energies with and without a core hole, corrected on a surface for the hole's periodic images. Each functional takes the same structure, which r²SCAN+rVV10 in our DFT code relaxed, mostly from a learned potential's proposal. Each element's binding energies are tied to one measured line, so the functionals' agreement on their size shows little, and it's their changes between members that test them. The runs have a frozen core, and on our test molecules r²SCAN's 2p shifts of Al, Si, P and S were on average 6 to 7% larger than all-electron PySCF's, by up to 0.6 eV, and some metals' were off by as large a share or more. A small shift whose initial- and final-state parts nearly cancel can be off by a larger one. A member with unlike atoms of an element gives the sort that its note names. Unless the quantity names an element, that atom can be of another element from one member to the next, as the one that binds comes first. Outside metals each face has its own zero, its vacuum level, so a change of binding energy between faces includes that of their potentials, and spectra wouldn't show it as it stands. Members can differ in their site and coverage, and their own records have the known errors."], "members": [{"member": "α-cristobalite SiO₂(101) with 4.9 single silanols per nm²", "note": "3d5/2 of Nb in NbCl5, bonded to 5 Cl, and to O of the surface; counted from free NbCl5's Nb bonded to 5 Cl; its sort is unchecked against measurements", "r²SCAN": -0.78, "HSE06": -0.73, "PBEsol": -0.85}, {"member": "amorphous SiO₂ with 4.1 OH per nm²", "note": "3d5/2 of Nb in NbCl5, bonded to 5 Cl, and to O of the surface; counted from free NbCl5's Nb bonded to 5 Cl; its sort is unchecked against measurements", "r²SCAN": -0.91, "HSE06": -0.86, "PBEsol": -0.98}], "agreement": {"margin": 0.1, "all methods": {"on_each_member's_sign": {"agree": 2, "disagree": 0}, "on_each_pair's_order": {"agree": 1, "disagree": 0}}, "HSE06 against r²SCAN": {"on_each_member's_sign": {"agree": 2, "disagree": 0}, "on_each_pair's_order": {"agree": 1, "disagree": 0}, "mean_difference": 0.05, "mean_absolute_difference_as_percent_of_the_mean_size": 5.9, "mean_absolute_difference_in_changes_between_members_as_percent_of_their_mean_size": 0.0}, "PBEsol against r²SCAN": {"on_each_member's_sign": {"agree": 2, "disagree": 0}, "on_each_pair's_order": {"agree": 1, "disagree": 0}, "mean_difference": -0.07, "mean_absolute_difference_as_percent_of_the_mean_size": 8.3, "mean_absolute_difference_in_changes_between_members_as_percent_of_their_mean_size": 0.0}}}, {"quantity": "Cl 2p3/2 binding energy from the clean face's vacuum level, in eV", "methods_and_checks": ["Plane-wave PAW DFT in VASP 6.6.1, as the difference of total energies with and without a core hole, corrected on a surface for the hole's periodic images. Each functional takes the same structure, which r²SCAN+rVV10 in our DFT code relaxed, mostly from a learned potential's proposal. Each element's binding energies are tied to one measured line, so the functionals' agreement on their size shows little, and it's their changes between members that test them. The runs have a frozen core, and on our test molecules r²SCAN's 2p shifts of Al, Si, P and S were on average 6 to 7% larger than all-electron PySCF's, by up to 0.6 eV, and some metals' were off by as large a share or more. A small shift whose initial- and final-state parts nearly cancel can be off by a larger one. A member with unlike atoms of an element gives the sort that its note names. Unless the quantity names an element, that atom can be of another element from one member to the next, as the one that binds comes first. Outside metals each face has its own zero, its vacuum level, so a change of binding energy between faces includes that of their potentials, and spectra wouldn't show it as it stands. Members can differ in their site and coverage, and their own records have the known errors."], "members": [{"member": "α-cristobalite SiO₂(101) with 4.9 single silanols per nm²", "note": "2p3/2 of Cl in NbCl5, bonded to Nb; the mean of 4 at 204.67 and 1 at 205.29 in r²SCAN; its sort is unchecked against measurements", "r²SCAN": 204.79, "HSE06": 204.84, "PBEsol": 204.77}, {"member": "amorphous SiO₂ with 4.1 OH per nm²", "note": "2p3/2 of Cl in NbCl5, bonded to Nb; the mean of 4 at 204.48 and 1 at 205.05 in r²SCAN; its sort is unchecked against measurements", "r²SCAN": 204.6, "HSE06": 204.65, "PBEsol": 204.57}], "agreement": {"margin": 0.1, "all methods": {"on_each_member's_sign": {"agree": 2, "disagree": 0}, "on_each_pair's_order": {"agree": 1, "disagree": 0}}, "HSE06 against r²SCAN": {"on_each_member's_sign": {"agree": 2, "disagree": 0}, "on_each_pair's_order": {"agree": 1, "disagree": 0}, "mean_difference": 0.05, "mean_absolute_difference_as_percent_of_the_mean_size": 0.0, "mean_absolute_difference_in_changes_between_members_as_percent_of_their_mean_size": 0.0}, "PBEsol against r²SCAN": {"on_each_member's_sign": {"agree": 2, "disagree": 0}, "on_each_pair's_order": {"agree": 1, "disagree": 0}, "mean_difference": -0.025, "mean_absolute_difference_as_percent_of_the_mean_size": 0.0, "mean_absolute_difference_in_changes_between_members_as_percent_of_their_mean_size": 5.3}}}, {"quantity": "shift from free NbCl5's Cl bonded to Nb, in eV", "methods_and_checks": ["Plane-wave PAW DFT in VASP 6.6.1, as the difference of total energies with and without a core hole, corrected on a surface for the hole's periodic images. Each functional takes the same structure, which r²SCAN+rVV10 in our DFT code relaxed, mostly from a learned potential's proposal. Each element's binding energies are tied to one measured line, so the functionals' agreement on their size shows little, and it's their changes between members that test them. The runs have a frozen core, and on our test molecules r²SCAN's 2p shifts of Al, Si, P and S were on average 6 to 7% larger than all-electron PySCF's, by up to 0.6 eV, and some metals' were off by as large a share or more. A small shift whose initial- and final-state parts nearly cancel can be off by a larger one. A member with unlike atoms of an element gives the sort that its note names. Unless the quantity names an element, that atom can be of another element from one member to the next, as the one that binds comes first. Outside metals each face has its own zero, its vacuum level, so a change of binding energy between faces includes that of their potentials, and spectra wouldn't show it as it stands. Members can differ in their site and coverage, and their own records have the known errors."], "members": [{"member": "α-cristobalite SiO₂(101) with 4.9 single silanols per nm²", "note": "2p3/2 of Cl in NbCl5, bonded to Nb; the mean of 4 at -1.16 and 1 at -0.54 in r²SCAN; counted from free NbCl5's Cl bonded to Nb (the mean of 5 such atoms, at 205.83 eV in r²SCAN, which lie from 205.43 to 206.10); its sort is unchecked against measurements", "r²SCAN": -1.04, "HSE06": -1.04, "PBEsol": -1.07}, {"member": "amorphous SiO₂ with 4.1 OH per nm²", "note": "2p3/2 of Cl in NbCl5, bonded to Nb; the mean of 4 at -1.35 and 1 at -0.78 in r²SCAN; counted from free NbCl5's Cl bonded to Nb (the mean of 5 such atoms, at 205.83 eV in r²SCAN, which lie from 205.43 to 206.10); its sort is unchecked against measurements", "r²SCAN": -1.23, "HSE06": -1.23, "PBEsol": -1.27}], "agreement": {"margin": 0.1, "all methods": {"on_each_member's_sign": {"agree": 2, "disagree": 0}, "on_each_pair's_order": {"agree": 1, "disagree": 0}}, "HSE06 against r²SCAN": {"on_each_member's_sign": {"agree": 2, "disagree": 0}, "on_each_pair's_order": {"agree": 1, "disagree": 0}, "mean_difference": 0.0, "mean_absolute_difference_as_percent_of_the_mean_size": 0.0, "mean_absolute_difference_in_changes_between_members_as_percent_of_their_mean_size": 0.0}, "PBEsol against r²SCAN": {"on_each_member's_sign": {"agree": 2, "disagree": 0}, "on_each_pair's_order": {"agree": 1, "disagree": 0}, "mean_difference": -0.035, "mean_absolute_difference_as_percent_of_the_mean_size": 3.1, "mean_absolute_difference_in_changes_between_members_as_percent_of_their_mean_size": 5.3}}}, {"quantity": "shift from the substrate's own line, of a surface atom that the species has changed, in eV", "methods_and_checks": ["Plane-wave PAW DFT in VASP 6.6.1, as the difference of total energies with and without a core hole, corrected on a surface for the hole's periodic images. Each functional takes the same structure, which r²SCAN+rVV10 in our DFT code relaxed, mostly from a learned potential's proposal. Each element's binding energies are tied to one measured line, so the functionals' agreement on their size shows little, and it's their changes between members that test them. The runs have a frozen core, and on our test molecules r²SCAN's 2p shifts of Al, Si, P and S were on average 6 to 7% larger than all-electron PySCF's, by up to 0.6 eV, and some metals' were off by as large a share or more. A small shift whose initial- and final-state parts nearly cancel can be off by a larger one. A member with unlike atoms of an element gives the sort that its note names. Unless the quantity names an element, that atom can be of another element from one member to the next, as the one that binds comes first. Outside metals each face has its own zero, its vacuum level, so a change of binding energy between faces includes that of their potentials, and spectra wouldn't show it as it stands. Members can differ in their site and coverage, and their own records have the known errors."], "members": [{"member": "α-cristobalite SiO₂(101) with 4.9 single silanols per nm²", "note": "1s of surface O bonded to H and Si, and to Nb of the species; its sort is unchecked against measurements", "r²SCAN": 1.09, "HSE06": 1.14, "PBEsol": 1.0}, {"member": "amorphous SiO₂ with 4.1 OH per nm²", "note": "1s of surface O bonded to H and Si, and to Nb of the species; its sort is unchecked against measurements", "r²SCAN": 0.37, "HSE06": 0.43, "PBEsol": 0.34}], "agreement": {"margin": 0.1, "all methods": {"on_each_member's_sign": {"agree": 2, "disagree": 0}, "on_each_pair's_order": {"agree": 1, "disagree": 0}}, "HSE06 against r²SCAN": {"on_each_member's_sign": {"agree": 2, "disagree": 0}, "on_each_pair's_order": {"agree": 1, "disagree": 0}, "mean_difference": 0.055, "mean_absolute_difference_as_percent_of_the_mean_size": 7.5, "mean_absolute_difference_in_changes_between_members_as_percent_of_their_mean_size": 1.4}, "PBEsol against r²SCAN": {"on_each_member's_sign": {"agree": 2, "disagree": 0}, "on_each_pair's_order": {"agree": 1, "disagree": 0}, "mean_difference": -0.06, "mean_absolute_difference_as_percent_of_the_mean_size": 8.2, "mean_absolute_difference_in_changes_between_members_as_percent_of_their_mean_size": 8.3}}}]}